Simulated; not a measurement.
{"formula": "C12H13FO4", "space_group": "P2_1", "property": "refractive index and optical absorption", "method": {"name": "r²SCAN+rVV10 by independent particles, moved to HSE06's gap, without excitons, local fields, phonons or spin–orbit coupling", "program": "dft", "known_error": "In our tests on three crystals of molecules or rare-gas atoms the refractive index was 6 to 9% too high, partly because their relaxed cells are denser than the measured ones."}, "notes": ["Local fields, which are strong in a molecule or a molecular ion, would lower the index most along its bonds, and can halve the birefringence, though they hardly changed a carbonate's.", "The onsets rest on HSE06's gap, which is too narrow in such crystals, and leave out excitons, which lower a real edge and so take back much of that error, or reverse it. In our two tests, that gap lay 0.3 and 0.4 eV above the measured edge of absorption.", "The remaining notes are on the crystal's structure and ground state.", "In a crystal of molecules, the gap in r²SCAN+rVV10 was typically 35 to 45% narrower than by G₀W₀ in our tests."], "values": {"refractive_index_at_long_wavelengths": 1.67, "electronic_permittivity": 2.8, "refractive_index_at_589_nm": 1.71, "refractive_index_at_589_nm_by_polarisation": {"at 45° from a": 1.56, "along b": 1.73, "at 33° from c": 1.82}, "birefringence_at_long_wavelengths": 0.231, "birefringence_at_589_nm": 0.266, "abbe_number": 28, "onset_of_direct_absorption_at_1_per_μm_eV": 4.69, "onset_above_band_gap_eV": 0.19, "onset_of_direct_absorption_at_10_per_μm_eV": 4.75, "direct_absorption_at_589_nm_per_μm": 0, "efficiency_of_an_ideal_solar_cell_0.5_μm_thick_by_direct_absorption_percent": 0.0}, "structure": {"cell": {"a": 4.92, "b": 10.315, "c": 10.845, "beta": 102.5}, "sites": [["C", "2a", 0.014, 0, 0.4333], ["C", "2a", 0.0368, 0.3051, 0.9617], ["C", "2a", 0.0542, 0.5895, 0.7873], ["C", "2a", 0.1126, 0.7023, 0.9808], ["C", "2a", 0.1566, 0.6022, 0.5198], ["C", "2a", 0.155, 0.0539, 0.3336], ["C", "2a", 0.2846, 0.4482, 0.3602], ["C", "2a", 0.2974, 0.5711, 0.4158], ["C", "2a", 0.4293, 0.4228, 0.2662], ["C", "2a", 0.4538, 0.669, 0.3748], ["C", "2a", 0.4035, 0.1457, 0.7198], ["C", "2a", 0.4186, 0.0224, 0.7718], ["H", "2a", -0.0577, 0.8938, -0.0175], ["H", "2a", -0.0813, 0.3275, 0.8668], ["H", "2a", 0.12, 0.4181, 0.6045], ["H", "2a", 0.1416, 0.6133, 0.0366], ["H", "2a", 0.1713, 0.9602, 0.5109], ["H", "2a", 0.1616, 0.3714, 0.3895], ["H", "2a", 0.2442, 0.2724, -0.0447], ["H", "2a", 0.2727, 0.1416, 0.3685], ["H", "2a", 0.3154, 0.7347, 0.9677], ["H", "2a", 0.2819, 0.2205, 0.7529], ["H", "2a", 0.4254, 0.328, 0.2232], ["H", "2a", 0.4587, 0.7643, 0.417], ["H", "2a", 0.461, 0.9946, 0.2556], ["O", "2a", 0.0575, 0.1708, 0.1429], ["O", "2a", 0.1802, 0.7101, 0.5687], ["O", "2a", 0.2868, 0.5443, 0.8219], ["O", "2a", 0.3332, 0.9567, 0.3036], ["F", "2a", 0.2806, 0.9986, 0.8639]], "relaxed_in": "r²SCAN+rVV10", "starting_structure": "a measured one from the Crystallography Open Database"}, "ground_state": {"method": "r²SCAN+rVV10", "program": "dft", "energy_above_hull_meV_per_atom": 211, "magnetic_order": "none"}, "notes_on_the_results": {"notes": ["Every transition is moved up by 1.03 eV, which makes the least direct gap 4.54 eV, as in HSE06. The band gap in HSE06 is 4.50 eV, and without phonons nothing is absorbed between the two.", "The transition across r²SCAN+rVV10's least direct gap, at Γ, is forbidden or nearly so: its Kane energy 2|p|²/m is under 0.01 eV. The first transition at that point whose mean Kane energy is 1 eV or more lies 0.56 eV higher.", "The polarisations' onsets lie close together: their spread, from where one reaches 1 per μm to where all do, is 0.06 eV.", "Up to 12 eV, the mean ε₂, smoothed by 0.1 eV, has 5 peaks, of which the lowest in energy and the most prominent are 3.2 at 5.1 eV, 2.1 at 6.2 eV, 2.4 at 6.5 eV and 1.8 at 7.8 eV.", "The remaining notes are on the crystal's structure and ground state.", "Its volume ends 11% smaller than in the measured structure from which it began. The calculation leaves out thermal and zero-point expansion."]}, "run_times": {"this_property": ["HSE06 single point with band energies (60 atoms, 12 k-points, bands at 9 k-points): 66 s on 16 vCPUs (Intel Xeon).", "r²SCAN+rVV10 single point with independent-particle optics (60 atoms, 45 k-points, 229 bands, k·p interpolation between the k-points): 40 s on 16 vCPUs (AMD EPYC).", "r²SCAN+rVV10 single point with independent-particle optics (60 atoms, 45 k-points, 1 k-point for the optics, 88 empty bands): 34 s on 16 vCPUs (AMD EPYC).", "Together these used 37 vCPU-minutes."]}}